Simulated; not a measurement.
{"formula": "In2SiF6", "space_group": "Fmmm", "property": "spin–orbit splittings at the band edges", "method": {"name": "r²SCAN with spin–orbit coupling", "program": "dft", "known_error": "In our tests on 11 semiconductors with no atom heavier than tellurium, r²SCAN's split-off energies were typically 5% under the measured ones (in Carrier and Wei, arXiv:cond-mat/0403409), while its gaps are usually too narrow, and its spin splittings have had only one test against measurement (Sakano et al., arXiv:1205.3005)."}, "notes": ["The bands, and so the gap, were made self-consistent with spin–orbit coupling, with no atom moved.", "The crystal has an inversion, which with time reversal keeps every level twofold, so no band's spins are split.", "Coordinates of k are in the reciprocal axes of the conventional cell.", "The remaining notes are on the crystal's structure and ground state.", "The gap of a halide in r²SCAN+rVV10 is typically 25 to 35% too narrow, by our tests."], "structure": {"cell": {"a": 6.041, "b": 7.084, "c": 13.273}, "sites": [["In", "8i", 0, 0, 0.3417], ["Si", "4a", 0, 0, 0], ["F", "8g", 0.2837, 0, 0], ["F", "16m", 0, 0.1666, 0.0906]], "relaxed_in": "r²SCAN+rVV10", "starting_structure": "a guess, made by putting other elements into another crystal's structure, and relaxing or resizing it with learned potentials"}, "values": {"r²SCAN_gap_without_the_coupling_eV": 2.57, "r²SCAN_gap_with_the_coupling_eV": 2.55, "valence_top_at": "Γ", "conduction_bottom_at": "zone-boundary point k = (0, 1, 1)", "valence_spin_splitting_meV": 0, "valence_spin_splitting_coefficient_α_eV_Å": 0, "conduction_spin_splitting_meV": 0, "conduction_spin_splitting_coefficient_α_eV_Å": 0}, "ground_state": {"method": "r²SCAN+rVV10", "program": "dft", "energy_above_hull_meV_per_atom": 0, "magnetic_order": "none"}, "notes_on_the_results": {"notes": ["Without the coupling, neither edge is a threefold level that lies clear of the other bands, so no split-off energy is given.", "The remaining notes are on the crystal's structure and ground state.", "The crystal's relaxation began in space group C2/m with 9 atoms in the primitive cell, and ended within 0.03 Å of the higher symmetry of space group Fmmm."]}, "run_times": {"this_property": ["r²SCAN single point, 2 runs (9 atoms): 6 s (72 k-points) and 7 s (300 k-points) on 4 vCPUs (AMD EPYC).", "r²SCAN single point with band energies, 3 runs (9 atoms, 72 k-points): from 10 s (bands at 48 k-points) to 15 s (bands at 135 k-points) on 4 vCPUs (AMD EPYC), summing to 37 s.", "r²SCAN+SOC single point with band energies (9 atoms, 72 k-points, with a search for the band edges over many further k-points): 9 s on 16 vCPUs (AMD EPYC).", "Together these used 5.7 vCPU-minutes."]}}